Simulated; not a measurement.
{"formula": "YRu3Si7", "space_group": "R-3c", "property": "Mössbauer parameters", "of": {"nucleus": "99Ru"}, "method": {"name": "r²SCAN", "program": "dft", "known_error": "In our tests its isomer shifts missed 11 measured ones by 0.06 mm/s on average, of a range of 1.9."}, "notes": ["The parameters are for atoms at rest. Velocities are for the γ ray of 89.4 keV. The coupling is eQVzz, for the excited level's tabulated quadrupole moment Q of +231 mb (Stone, IAEA, INDC(NDS)-0833, 2021).", "The isomer shift is against Ru metal, from the density at the nucleus by a straight line that is fitted to the measured shifts of 11 sites. Four of those are complex ions, which we calculated in salts of our own choice. We haven't compared this nucleus's calculated couplings with measured ones."], "structure": {"cell": {"a": 7.611, "c": 19.801}, "sites": [["Y", "6b", 0, 0, 0], ["Ru", "18e", 0.3289, 0, 0.25], ["Si", "6a", 0, 0, 0.25], ["Si", "36f", 0.0073, 0.1983, 0.1387]], "relaxed_in": "r²SCAN", "starting_structure": "a calculated one from the Alexandria database"}, "values": {"sites": {"Ru": {"isomer_shift_mm_per_s": -0.16, "quadrupole_coupling_mm_per_s": -0.2, "Vzz_1e21_V_per_m2": -2.54, "asymmetry": 0.71, "Vzz_axis": "towards a neighbouring Si"}}}, "ground_state": {"method": "r²SCAN", "program": "dft", "energy_above_hull_meV_per_atom": 107, "magnetic_order": "none"}, "notes_on_the_results": {"notes": ["By Löwdin's projections, Ru's d orbitals hold 7.61 electrons, and dxy + dx²−y² − (dxz + dyz)/2 − dz² is +0.10, with z along the axis of Vzz. These counts move charge from anions to cations, so they compare only between sites with like neighbours, and to about 0.03 electron. A positive imbalance makes Vzz more positive, but uneven p orbitals, which aren't counted, often outweigh it."]}, "run_times": {"this_property": ["r²SCAN single point with electric field gradients, 2 runs (22 atoms): 11 s (9×9×9 k-mesh) and 12 s (320 k-points) on 16 vCPUs.", "r²SCAN single point (22 atoms, 320 k-points): 21 s on 16 vCPUs (Intel Xeon).", "Together these used 12 vCPU-minutes."]}}